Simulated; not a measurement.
{"series": "Cu adatoms on Mo(110), with a solute in a quarter of its top layer", "what_changes": "the solute", "about": "These values are gathered from the members' own records, and the series may have further members that aren't given here. A pair of members is compared in the methods that have both. The methods disagree on it if two put it in opposite orders, each by more than any stated margin, and it's otherwise too close to tell if one is within that margin. Signs are counted likewise. A percentage is null where the mean size is within the margin. Agreement between methods doesn't show that they're right.", "quantities": [{"quantity": "barrier for hopping, in the easiest direction, in eV", "methods_and_checks": [{"for": ["none"], "about": "Plane-wave PAW in the DFT code. Sites and paths were searched on a learned potential that was corrected to each member's first method, and were converged in every semilocal one, while any hybrid's values are single points. A barrier for hopping is the highest saddle on the lowest route that was found from the adatom's lowest site to a copy of it, less that site's energy. On flat faces, mostly of metals, r²SCAN+rVV10's barriers have a median error of 26% against 87 measurements, which misses our mark of 20%."}, {"for": ["Mg", "Al", "Si", "Ti", "Cr", "Mn", "Co", "Ni", "Cu", "Zn", "Ga", "Ge", "Zr", "Ru", "Pd", "Ag", "In", "Sn", "Sb", "Ta", "W", "Ir", "Pt", "Au", "Pb", "Bi"], "about": "Plane-wave PAW in the DFT code. Sites and paths were searched on a learned potential that was corrected to each member's first method, and were converged in every semilocal one, while any hybrid's values are single points. A barrier for hopping is the highest saddle on the lowest route that was found from the adatom's lowest site to a copy of it, less that site's energy. On flat faces, mostly of metals, r²SCAN+rVV10's barriers have a median error of 26% against 87 measurements, which misses our mark of 20%. No strained, capped, alloyed or partly covered metal was among them."}], "members": [{"member": "none", "r²SCAN+rVV10": 0.264, "PBEsol": 0.268, "RPBE": 0.207}, {"member": "Mg", "r²SCAN+rVV10": 0.719, "PBEsol": 0.745, "RPBE": 0.584}, {"member": "Al", "r²SCAN+rVV10": 0.399, "PBEsol": 0.435, "RPBE": 0.353}, {"member": "Si", "r²SCAN+rVV10": 0.404, "PBEsol": 0.396, "RPBE": 0.316}, {"member": "Ti", "r²SCAN+rVV10": 0.413, "PBEsol": 0.428, "RPBE": 0.357}, {"member": "Cr", "PBEsol": 0.47, "r²SCAN+rVV10": 0.317, "RPBE": 0.316}, {"member": "Mn", "PBEsol": 0.409, "r²SCAN+rVV10": 0.369, "RPBE": 0.293}, {"member": "Co", "PBEsol": 0.567, "r²SCAN+rVV10": 0.454, "RPBE": 0.364}, {"member": "Ni", "note": "Its own record lists a doubt.", "r²SCAN+rVV10": 0.564, "PBEsol": 0.548, "RPBE": 0.387}, {"member": "Cu", "note": "Its own record lists a doubt.", "r²SCAN+rVV10": 0.436, "PBEsol": 0.417, "RPBE": 0.354}, {"member": "Zn", "r²SCAN+rVV10": 0.4, "PBEsol": 0.427, "RPBE": 0.409}, {"member": "Ga", "r²SCAN+rVV10": 0.42, "PBEsol": 0.463, "RPBE": 0.432}, {"member": "Ge", "r²SCAN+rVV10": 0.456, "PBEsol": 0.479, "RPBE": 0.461}, {"member": "Zr", "r²SCAN+rVV10": 0.682, "PBEsol": 0.684, "RPBE": 0.55}, {"member": "Ru", "r²SCAN+rVV10": 0.395, "PBEsol": 0.392, "RPBE": 0.29}, {"member": "Pd", "r²SCAN+rVV10": 0.437, "PBEsol": 0.444, "RPBE": 0.384}, {"member": "Ag", "r²SCAN+rVV10": 0.591, "PBEsol": 0.613, "RPBE": 0.537}, {"member": "In", "r²SCAN+rVV10": 0.721, "PBEsol": 0.745, "RPBE": 0.609}, {"member": "Sn", "r²SCAN+rVV10": 0.689, "PBEsol": 0.697, "RPBE": 0.563}, {"member": "Sb", "note": "Its own record lists a doubt.", "r²SCAN+rVV10": 0.68, "PBEsol": 0.68, "RPBE": 0.55}, {"member": "Ta", "r²SCAN+rVV10": 0.385, "PBEsol": 0.404, "RPBE": 0.317}, {"member": "W", "r²SCAN+rVV10": 0.35, "PBEsol": 0.336, "RPBE": 0.274}, {"member": "Ir", "r²SCAN+rVV10": 0.462, "PBEsol": 0.445, "RPBE": 0.343}, {"member": "Pt", "r²SCAN+rVV10": 0.419, "PBEsol": 0.443, "RPBE": 0.365}, {"member": "Au", "r²SCAN+rVV10": 0.571, "PBEsol": 0.579, "RPBE": 0.505}, {"member": "Pb", "r²SCAN+rVV10": 0.784, "PBEsol": 0.763, "RPBE": 0.622}, {"member": "Bi", "r²SCAN+rVV10": 0.773, "PBEsol": 0.753, "RPBE": 0.612}], "agreement": {"margin": 0.02, "all methods": {"on_each_member's_sign": {"agree": 27, "disagree": 0}, "on_each_pair's_order": {"agree": 256, "disagree": 24, "too_close_to_tell": 71}}, "PBEsol against r²SCAN+rVV10": {"on_each_member's_sign": {"agree": 27, "disagree": 0}, "on_each_pair's_order": {"agree": 269, "disagree": 12, "too_close_to_tell": 70}, "mean_difference": 0.0176, "mean_absolute_difference_as_percent_of_the_mean_size": 5.3, "mean_absolute_difference_in_changes_between_members_as_percent_of_their_mean_size": 22.3}, "RPBE against r²SCAN+rVV10": {"on_each_member's_sign": {"agree": 27, "disagree": 0}, "on_each_pair's_order": {"agree": 277, "disagree": 14, "too_close_to_tell": 60}, "mean_difference": -0.0815, "mean_absolute_difference_as_percent_of_the_mean_size": 16.6, "mean_absolute_difference_in_changes_between_members_as_percent_of_their_mean_size": 35.6}}}, {"quantity": "adsorption energy, in eV", "methods_and_checks": ["Plane-wave PAW in the DFT code. Sites and paths were searched on a learned potential that was corrected to each member's first method, and were converged in every semilocal one, while any hybrid's values are single points. An adsorption energy is from the clean slab and the free atom, and is negative where the atom binds. Against 26 measured adsorption energies of metal atoms, nearly all on metals, r²SCAN+rVV10's median error is 26% (0.53 eV; always guessing the measured median gives 15%), and it binds too strongly in 21. That misses our mark of 10%."], "members": [{"member": "none", "r²SCAN+rVV10": -3.744, "PBEsol": -3.727, "RPBE": -2.93}, {"member": "Mg", "r²SCAN+rVV10": -3.898, "PBEsol": -3.912, "RPBE": -3.092}, {"member": "Al", "r²SCAN+rVV10": -3.654, "PBEsol": -3.677, "RPBE": -2.87}, {"member": "Si", "r²SCAN+rVV10": -3.621, "PBEsol": -3.628, "RPBE": -2.79}, {"member": "Ti", "r²SCAN+rVV10": -3.828, "PBEsol": -3.81, "RPBE": -3.024}, {"member": "Cr", "PBEsol": -3.869, "r²SCAN+rVV10": -3.776, "RPBE": -3.014}, {"member": "Mn", "PBEsol": -3.813, "r²SCAN+rVV10": -3.684, "RPBE": -2.922}, {"member": "Co", "PBEsol": -3.919, "r²SCAN+rVV10": -3.849, "RPBE": -3.011}, {"member": "Ni", "note": "Its own record lists a doubt.", "r²SCAN+rVV10": -3.923, "PBEsol": -3.895, "RPBE": -3.023}, {"member": "Cu", "note": "Its own record lists a doubt.", "r²SCAN+rVV10": -3.803, "PBEsol": -3.778, "RPBE": -2.921}, {"member": "Zn", "r²SCAN+rVV10": -3.66, "PBEsol": -3.653, "RPBE": -2.861}, {"member": "Ga", "r²SCAN+rVV10": -3.554, "PBEsol": -3.583, "RPBE": -2.789}, {"member": "Ge", "r²SCAN+rVV10": -3.42, "PBEsol": -3.441, "RPBE": -2.665}, {"member": "Zr", "r²SCAN+rVV10": -3.908, "PBEsol": -3.891, "RPBE": -3.095}, {"member": "Ru", "r²SCAN+rVV10": -3.811, "PBEsol": -3.787, "RPBE": -2.959}, {"member": "Pd", "r²SCAN+rVV10": -3.739, "PBEsol": -3.714, "RPBE": -2.892}, {"member": "Ag", "r²SCAN+rVV10": -3.789, "PBEsol": -3.784, "RPBE": -2.989}, {"member": "In", "r²SCAN+rVV10": -3.701, "PBEsol": -3.718, "RPBE": -2.878}, {"member": "Sn", "r²SCAN+rVV10": -3.459, "PBEsol": -3.474, "RPBE": -2.654}, {"member": "Sb", "note": "Its own record lists a doubt.", "r²SCAN+rVV10": -3.26, "PBEsol": -3.284, "RPBE": -2.472}, {"member": "Ta", "r²SCAN+rVV10": -3.849, "PBEsol": -3.828, "RPBE": -3.03}, {"member": "W", "r²SCAN+rVV10": -3.823, "PBEsol": -3.785, "RPBE": -2.99}, {"member": "Ir", "r²SCAN+rVV10": -3.816, "PBEsol": -3.79, "RPBE": -2.956}, {"member": "Pt", "r²SCAN+rVV10": -3.764, "PBEsol": -3.746, "RPBE": -2.899}, {"member": "Au", "r²SCAN+rVV10": -3.742, "PBEsol": -3.737, "RPBE": -2.916}, {"member": "Pb", "r²SCAN+rVV10": -3.448, "PBEsol": -3.446, "RPBE": -2.632}, {"member": "Bi", "r²SCAN+rVV10": -3.235, "PBEsol": -3.262, "RPBE": -2.437}], "agreement": {"margin": 0.02, "all methods": {"on_each_member's_sign": {"agree": 27, "disagree": 0}, "on_each_pair's_order": {"agree": 287, "disagree": 21, "too_close_to_tell": 43}}, "PBEsol against r²SCAN+rVV10": {"on_each_member's_sign": {"agree": 27, "disagree": 0}, "on_each_pair's_order": {"agree": 299, "disagree": 17, "too_close_to_tell": 35}, "mean_difference": -0.00715, "mean_absolute_difference_as_percent_of_the_mean_size": 0.7, "mean_absolute_difference_in_changes_between_members_as_percent_of_their_mean_size": 19.7}, "RPBE against r²SCAN+rVV10": {"on_each_member's_sign": {"agree": 27, "disagree": 0}, "on_each_pair's_order": {"agree": 297, "disagree": 10, "too_close_to_tell": 44}, "mean_difference": 0.817, "mean_absolute_difference_as_percent_of_the_mean_size": 22.1, "mean_absolute_difference_in_changes_between_members_as_percent_of_their_mean_size": 20.5}}}, {"quantity": "barrier for exchange with a surface atom, in eV", "methods_and_checks": ["Plane-wave PAW in the DFT code. Sites and paths were searched on a learned potential that was corrected to each member's first method, and were converged in every semilocal one, while any hybrid's values are single points. In an exchange the adatom takes a surface atom's place, and that atom becomes the adatom. On flat faces, mostly of metals, r²SCAN+rVV10's barriers have a median error of 26% against 87 measurements, which misses our mark of 20%. No strained, capped, alloyed or partly covered metal was among them."], "members": [{"member": "Si", "r²SCAN+rVV10": 0.799, "PBEsol": 0.827, "RPBE": 0.79}, {"member": "Co", "PBEsol": 1.173, "r²SCAN+rVV10": 1.364, "RPBE": 1.257}, {"member": "Cu", "note": "Its own record lists a doubt.", "r²SCAN+rVV10": 1.027, "PBEsol": 0.974, "RPBE": 0.828}, {"member": "Zn", "r²SCAN+rVV10": 0.827, "PBEsol": 0.799, "RPBE": 0.777}, {"member": "Ga", "r²SCAN+rVV10": 0.949, "PBEsol": 0.908, "RPBE": 0.972}, {"member": "Ge", "r²SCAN+rVV10": 0.721, "PBEsol": 0.745, "RPBE": 0.791}, {"member": "Pd", "r²SCAN+rVV10": 0.729, "PBEsol": 0.755, "RPBE": 0.577}, {"member": "Ag", "r²SCAN+rVV10": 0.526, "PBEsol": 0.602, "RPBE": 0.448}, {"member": "Sb", "note": "Its own record lists a doubt.", "r²SCAN+rVV10": 0.585, "PBEsol": 0.721, "RPBE": 0.562}, {"member": "Pt", "r²SCAN+rVV10": 0.863, "PBEsol": 0.874, "RPBE": 0.639}, {"member": "Au", "r²SCAN+rVV10": 0.5, "PBEsol": 0.598, "RPBE": 0.432}, {"member": "Bi", "r²SCAN+rVV10": 1.194, "PBEsol": 1.3, "RPBE": 1.111}], "agreement": {"margin": 0.02, "all methods": {"on_each_member's_sign": {"agree": 12, "disagree": 0}, "on_each_pair's_order": {"agree": 55, "disagree": 6, "too_close_to_tell": 5}}, "PBEsol against r²SCAN+rVV10": {"on_each_member's_sign": {"agree": 12, "disagree": 0}, "on_each_pair's_order": {"agree": 62, "disagree": 2, "too_close_to_tell": 2}, "mean_difference": 0.016, "mean_absolute_difference_as_percent_of_the_mean_size": 8.1, "mean_absolute_difference_in_changes_between_members_as_percent_of_their_mean_size": 32.6}, "RPBE against r²SCAN+rVV10": {"on_each_member's_sign": {"agree": 12, "disagree": 0}, "on_each_pair's_order": {"agree": 56, "disagree": 4, "too_close_to_tell": 6}, "mean_difference": -0.075, "mean_absolute_difference_as_percent_of_the_mean_size": 10.8, "mean_absolute_difference_in_changes_between_members_as_percent_of_their_mean_size": 33.5}}}]}